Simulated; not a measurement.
{"series": "Ni through monolayer 1H-MoS₂ with no defect, under biaxial tension", "what_changes": "the strain", "about": "These values are gathered from the members' own records, and the series may have further members that aren't given here. A pair of members is compared in the methods that have both. The methods disagree on it if two put it in opposite orders, each by more than any stated margin, and it's otherwise too close to tell if one is within that margin. Signs are counted likewise. A percentage is null where the mean size is within the margin. Agreement between methods doesn't show that they're right.", "quantities": [{"quantity": "the barrier for one neutral atom to pass through, from where it lands on the upper face (0 where it falls into the opening; a low one can hide a deep trap, as it leaves out the energy to get away), in eV", "methods_and_checks": ["Plane-wave PAW DFT in our DFT code, on a neutral, free-standing sheet. r²SCAN+rVV10 (in TaS₂ and NbS₂, rev-vdW-DF2) relaxed the minima and paths, which the learned potential PET-MAD-S 1.6 proposed, and the other functionals are single points at its structures. The barriers are unchecked, as we found no measured one for a metal's passage through a known opening. Against related measurements, mostly on supported sheets or bulk crystals, r²SCAN+rVV10 missed two of our marks. Taking a top under the free atom's energy plus 0.3 eV as passable, it gave 4 of 5 reported outcomes (3 of them inferred with DFT's help), but not the only one that was blocked, Au at bilayer silica. For K on graphene it gave a binding 46% (0.46 eV) stronger, and a height just over 7% lower, than those on graphite, against marks of 25% and 7%. It met our marks on 6 bond lengths in graphene's holes (1.2% off on average; 4 are EXAFS fits of N-doped carbon powders) and on adatoms' sites and magnetism (5 of 6 right, but not Co's site). The search can miss a lower path or minimum. A second one, with other random starts and twice the effort, moved 5 of 58 random cases' barriers by over 0.1 eV: one down by 0.4 eV (53%), and four up by 8 to 14%. Another learned potential led DFT to a barrier over 0.1 eV lower in 2 of 27 (by 4 to 5%), and to such a deeper minimum in 1 of 28 (by 7% of its binding). Cells about twice as large moved 10 barriers by 0.05 eV on average (1.5% of their mean, but 45% of the smallest), and their binding energies by up to 7%, though the cases that depend most on the k-mesh weren't among them. In 4 cases VASP, on the same structures, differed by up to 0.02 eV in the barrier (at most 8%) and up to 0.13 eV in the binding energy (29% of that one)."], "members": [{"member": "0%", "r²SCAN+rVV10": 3.55, "HSE06+rVV10": 3.45, "rev-vdW-DF2": 3.55, "RPBE": 3.85}, {"member": "2%", "r²SCAN+rVV10": 2.73, "HSE06+rVV10": 2.59, "rev-vdW-DF2": 2.75, "RPBE": 3.03}, {"member": "4%", "r²SCAN+rVV10": 2.02, "HSE06+rVV10": 1.84, "rev-vdW-DF2": 2.04, "RPBE": 2.31}, {"member": "6%", "r²SCAN+rVV10": 1.46, "HSE06+rVV10": 1.24, "rev-vdW-DF2": 1.47, "RPBE": 1.65}], "agreement": {"margin": 0.1, "all methods": {"on_each_member's_sign": {"agree": 4, "disagree": 0}, "on_each_pair's_order": {"agree": 6, "disagree": 0}}, "HSE06+rVV10 against r²SCAN+rVV10": {"on_each_member's_sign": {"agree": 4, "disagree": 0}, "on_each_pair's_order": {"agree": 6, "disagree": 0}, "mean_difference": -0.16, "mean_absolute_difference_as_percent_of_the_mean_size": 6.6, "mean_absolute_difference_in_changes_between_members_as_percent_of_their_mean_size": 5.7}, "rev-vdW-DF2 against r²SCAN+rVV10": {"on_each_member's_sign": {"agree": 4, "disagree": 0}, "on_each_pair's_order": {"agree": 6, "disagree": 0}, "mean_difference": 0.0125, "mean_absolute_difference_as_percent_of_the_mean_size": 0.5, "mean_absolute_difference_in_changes_between_members_as_percent_of_their_mean_size": 1.0}, "RPBE against r²SCAN+rVV10": {"on_each_member's_sign": {"agree": 4, "disagree": 0}, "on_each_pair's_order": {"agree": 6, "disagree": 0}, "mean_difference": 0.27, "mean_absolute_difference_as_percent_of_the_mean_size": 11.1, "mean_absolute_difference_in_changes_between_members_as_percent_of_their_mean_size": 4.9}}}, {"quantity": "the atom's binding energy in the deepest minimum that was found at the opening with the sheet's atoms in their places, from the free atom (positive where it binds), in eV", "methods_and_checks": ["Plane-wave PAW DFT in our DFT code, on a neutral, free-standing sheet. r²SCAN+rVV10 (in TaS₂ and NbS₂, rev-vdW-DF2) relaxed the minima and paths, which the learned potential PET-MAD-S 1.6 proposed, and the other functionals are single points at its structures. The barriers are unchecked, as we found no measured one for a metal's passage through a known opening. Against related measurements, mostly on supported sheets or bulk crystals, r²SCAN+rVV10 missed two of our marks. Taking a top under the free atom's energy plus 0.3 eV as passable, it gave 4 of 5 reported outcomes (3 of them inferred with DFT's help), but not the only one that was blocked, Au at bilayer silica. For K on graphene it gave a binding 46% (0.46 eV) stronger, and a height just over 7% lower, than those on graphite, against marks of 25% and 7%. It met our marks on 6 bond lengths in graphene's holes (1.2% off on average; 4 are EXAFS fits of N-doped carbon powders) and on adatoms' sites and magnetism (5 of 6 right, but not Co's site). The search can miss a lower path or minimum. A second one, with other random starts and twice the effort, moved 5 of 58 random cases' barriers by over 0.1 eV: one down by 0.4 eV (53%), and four up by 8 to 14%. Another learned potential led DFT to a barrier over 0.1 eV lower in 2 of 27 (by 4 to 5%), and to such a deeper minimum in 1 of 28 (by 7% of its binding). Cells about twice as large moved 10 barriers by 0.05 eV on average (1.5% of their mean, but 45% of the smallest), and their binding energies by up to 7%, though the cases that depend most on the k-mesh weren't among them. In 4 cases VASP, on the same structures, differed by up to 0.02 eV in the barrier (at most 8%) and up to 0.13 eV in the binding energy (29% of that one)."], "members": [{"member": "0%", "r²SCAN+rVV10": 3.27, "HSE06+rVV10": 2.31, "rev-vdW-DF2": 3.42, "RPBE": 2.65}, {"member": "2%", "r²SCAN+rVV10": 3.35, "HSE06+rVV10": 2.38, "rev-vdW-DF2": 3.5, "RPBE": 2.73}, {"member": "4%", "r²SCAN+rVV10": 3.43, "HSE06+rVV10": 2.45, "rev-vdW-DF2": 3.58, "RPBE": 2.82}, {"member": "6%", "r²SCAN+rVV10": 3.57, "HSE06+rVV10": 2.59, "rev-vdW-DF2": 3.68, "RPBE": 2.86}], "agreement": {"margin": 0.1, "all methods": {"on_each_member's_sign": {"agree": 4, "disagree": 0}, "on_each_pair's_order": {"agree": 3, "disagree": 0, "too_close_to_tell": 3}}, "HSE06+rVV10 against r²SCAN+rVV10": {"on_each_member's_sign": {"agree": 4, "disagree": 0}, "on_each_pair's_order": {"agree": 4, "disagree": 0, "too_close_to_tell": 2}, "mean_difference": -0.973, "mean_absolute_difference_as_percent_of_the_mean_size": 28.6, "mean_absolute_difference_in_changes_between_members_as_percent_of_their_mean_size": 7.1}, "rev-vdW-DF2 against r²SCAN+rVV10": {"on_each_member's_sign": {"agree": 4, "disagree": 0}, "on_each_pair's_order": {"agree": 3, "disagree": 0, "too_close_to_tell": 3}, "mean_difference": 0.14, "mean_absolute_difference_as_percent_of_the_mean_size": 4.1, "mean_absolute_difference_in_changes_between_members_as_percent_of_their_mean_size": 12.2}, "RPBE against r²SCAN+rVV10": {"on_each_member's_sign": {"agree": 4, "disagree": 0}, "on_each_pair's_order": {"agree": 3, "disagree": 0, "too_close_to_tell": 3}, "mean_difference": -0.64, "mean_absolute_difference_as_percent_of_the_mean_size": 18.8, "mean_absolute_difference_in_changes_between_members_as_percent_of_their_mean_size": 30.6}}}]}